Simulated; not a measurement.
{"formula": "LuNbO4", "space_group": "C2/m", "property": "phonon spectrum", "method": {"name": "harmonic phonons by finite displacements in r²SCAN", "program": "The DFT code for the forces and phonopy 4.13 for the interpolation, with our own scripts for the force constants and sums", "known_error": "In our tests of r²SCAN on insulators without moments, the highest optical frequency at Γ, without any longitudinal shift, was typically 1.3% from the measured one (91 crystals) and the entropy at 298 K 1.2% (62), with nine in ten within about 6 and 4%, but one soft polar mode was 30% too low."}, "notes": ["The force constants are from frozen waves at 6 distinct wavevectors, on a superlattice that is at least 7 Å across.", "The LO–TO splitting is from Born charges and ε∞ found by perturbation theory with r²SCAN.", "The optical frequencies at Γ are without the shift of the longitudinal modes.", "The sums over the modes are given whether or not the crystal survives to each temperature, and leave out anharmonicity and thermal expansion.", "An instability between the calculated wavevectors could be missed, as could a weak one to a uniform strain.", "The Debye temperature is that of a Debye spectrum with the same mean frequency, and can lie far from the usual one, which rests on the sound waves.", "The dispersion's lines are in the reciprocal axes of the conventional cell, and run from Γ up to the wave that doubles the primitive cell. A point with * is interpolated, which is least sure for the lowest branches, and can make a real mode imaginary. At ζ = 0 the longitudinal modes have their shift for that direction. On a superlattice under 10 Å across, a low mode with * can be off by half or more, as one was in our test of HfVGe. Here the interpolation may well make the lowest modes too soft.", "Wavevectors q are in the reciprocal axes of the conventional cell.", "The remaining notes are on the crystal's structure and ground state.", "In a wide-gap oxide of Ti, V, Nb, Ta, Mo or W, the gap in r²SCAN is typically 0 to 15% below the measured edge of absorption, by our tests."], "caution": "Some of these results are doubtful; see the notes after them.", "values": {"has_imaginary_modes": false, "highest_frequency_cm-1": 970, "optical_frequencies_at_gamma_cm-1": [34, 68, 100, 108, 112, 151, 154, 178, 183, 188, 213, 226, 233, 242, 251, 280, 318, 326, 380, 382, 411, 414, 421, 428, 457, 479, 498, 594, 624, 717, 741, 859, 859], "highest_longitudinal_frequency_at_gamma_cm-1": 970, "frequencies_at_zone_boundary_cm-1": {"q = (0, 0, 1/2)": [25, 36, 36, 76, 87, 96, 107, 132, 148, 149, 169, 176, 179, 219, 230, 241, 244, 249, 277, 306, 342, 384, 409, 412, 421, 425, 464, 471, 492, 503, 594, 624, 724, 743, 865, 966], "q = (1, 0, 1/2)": [30, 49, 78, 86, 95, 106, 129, 129, 143, 153, 169, 179, 194, 216, 226, 230, 241, 246, 301, 309, 326, 352, 406, 412, 415, 433, 434, 451, 511, 561, 593, 625, 698, 777, 877, 929], "q = (1, 0, 0)": [32, 48, 66, 70, 84, 114, 116, 142, 165, 167, 170, 173, 182, 210, 222, 242, 246, 246, 301, 308, 309, 313, 414, 416, 422, 435, 441, 455, 518, 567, 593, 625, 718, 841, 863, 883], "q = (1/2, 1/2, 0)": [81, 92, 100, 117, 122, 125, 148, 162, 173, 174, 197, 207, 214, 243, 275, 306, 313, 317, 332, 333, 349, 356, 373, 375, 386, 407, 418, 446, 610, 630, 644, 712, 722, 772, 863, 875], "q = (1/2, 1/2, 1/2)": [95, 102, 103, 115, 125, 138, 152, 155, 173, 183, 188, 199, 222, 236, 267, 296, 315, 332, 336, 339, 341, 361, 370, 378, 386, 409, 415, 441, 608, 639, 649, 672, 727, 767, 883, 888]}, "dispersion_cm-1": {"(ζ, 0, 0)": {"ζ = 0": [0, 0, 0, 34, 68, 100, 108, 112, 151, 161, 178, 183, 200, 213, 226, 242, 244, 251, 289, 318, 332, 382, 386, 414, 421, 428, 440, 457, 498, 565, 594, 625, 717, 858, 859, 867], "ζ = 1/2*": [17, 37, 44, 65, 77, 102, 114, 122, 150, 165, 176, 182, 195, 211, 224, 238, 244, 251, 293, 310, 317, 347, 407, 416, 418, 432, 443, 456, 507, 566, 593, 625, 717, 846, 863, 876], "ζ = 1": [32, 48, 66, 70, 84, 114, 116, 142, 165, 167, 170, 173, 182, 210, 222, 242, 246, 246, 301, 308, 309, 313, 414, 416, 422, 435, 441, 455, 518, 567, 593, 625, 718, 841, 863, 883]}, "(0, ζ, 0)": {"ζ = 0": [0, 0, 0, 34, 100, 108, 112, 121, 151, 154, 183, 188, 213, 226, 233, 236, 251, 280, 288, 318, 326, 380, 382, 411, 414, 428, 457, 479, 498, 593, 625, 717, 741, 752, 859, 859], "ζ = 1/2*": [81, 95, 100, 118, 123, 125, 146, 161, 173, 174, 201, 203, 212, 243, 277, 304, 311, 321, 331, 335, 343, 367, 368, 375, 382, 413, 414, 446, 610, 630, 644, 712, 722, 772, 863, 875], "ζ = 1": [32, 48, 66, 70, 84, 114, 116, 142, 165, 167, 170, 173, 182, 210, 222, 242, 246, 246, 301, 308, 309, 313, 414, 416, 422, 435, 441, 455, 518, 567, 593, 625, 718, 841, 863, 883]}, "(0, 0, ζ)": {"ζ = 0": [0, 0, 0, 34, 68, 100, 108, 112, 151, 155, 178, 183, 203, 213, 226, 242, 242, 251, 280, 318, 333, 382, 411, 414, 421, 428, 457, 473, 492, 498, 594, 625, 717, 771, 859, 970], "ζ = 1/4*": [19, 24, 35, 71, 82, 98, 99, 110, 146, 156, 173, 179, 196, 216, 226, 241, 246, 248, 279, 311, 338, 383, 409, 414, 421, 427, 460, 475, 490, 500, 594, 625, 720, 758, 862, 968], "ζ = 1/2": [25, 36, 36, 76, 87, 96, 107, 132, 148, 149, 169, 176, 179, 219, 230, 241, 244, 249, 277, 306, 342, 384, 409, 412, 421, 425, 464, 471, 492, 503, 594, 624, 724, 743, 865, 966]}}, "density_of_states": {"bin_width_cm-1": 50, "percent_of_modes": [1, 7, 12, 13, 9, 6, 11, 8, 8, 3, 2, 2, 6, 1, 3, 2, 0, 4, 1, 0]}, "mean_frequency_cm-1": 350, "mean_frequency_by_element_cm-1": {"Lu": 143, "Nb": 260, "O": 425}, "debye_temperature_of_the_mean_frequency_K": 672, "widest_gap_cm-1": 0, "zero_point_energy_meV_per_atom": 65.2, "vibrational_free_energy_meV_per_atom": {"50 K": 65, "100 K": 63, "200 K": 53, "298 K": 35, "600 K": -56, "1000 K": -233}, "vibrational_entropy_J_per_K_mol_atoms": {"50 K": 1.6, "100 K": 5.6, "200 K": 14.0, "298 K": 21.0, "600 K": 36.0, "1000 K": 48.1}, "isochoric_heat_capacity_J_per_K_mol_atoms": {"50 K": 3.3, "100 K": 8.7, "200 K": 15.7, "298 K": 19.2, "600 K": 23.1, "1000 K": 24.2}, "isochoric_specific_heat_at_298_K_J_per_g_K": 0.348, "mean_on_site_force_constant_N_per_m": {"Lu": 279, "Nb": 529, "O": 218}, "rms_displacement_along_one_axis_at_298_K_Å": null, "rms_displacement_along_one_axis_at_0_K_Å": null, "rms_displacement_by_axis_at_298_K_Å": null}, "structure": {"cell": {"a": 13.281, "b": 3.954, "c": 7.047, "beta": 106.57}, "sites": [["Lu", "4i", 0.1962, 0, 0.2915], ["Nb", "4i", 0.0987, 0, 0.7102], ["O", "4i", 0.0496, 0, 0.3675], ["O", "4i", 0.1332, 0, 0.9779], ["O", "4i", 0.243, 0, 0.6415], ["O", "4i", 0.3753, 0, 0.3069]], "relaxed_in": "r²SCAN", "starting_structure": "a calculated one from the Materials Project"}, "ground_state": {"method": "r²SCAN", "program": "dft", "energy_above_hull_meV_per_atom": 85, "magnetic_order": "none"}, "notes_on_the_results": {"notes": ["No mode is imaginary at the wavevectors that were calculated. Between them the interpolation dips to 32i cm⁻¹ in a few modes, which is probably its own error. Calculated directly at q = (1/8, 1/8, 0), where it gave 28i, the lowest mode is 24 cm⁻¹.", "The zone's boundary is listed only where a wave doubles the cell. The softest mode there has 46% of its kinetic energy on Nb, 40% on Lu and 13% on O, and moves the atoms mostly along b. Nb moves furthest.", "The spectrum has no gap wider than 6 cm⁻¹.", "The displacements are unsettled and may be far off, and the sums at 50 to 200 K are less sure than the rest, since they rest on the longest waves, which the interpolation makes too soft.", "The remaining notes are on the crystal's structure and ground state.", "The crystal lies 85 meV per atom above another structure of this formula, one from the Materials Project in space group C2/c."]}, "run_times": {"this_property": ["r²SCAN single point, 26 runs (12 atoms): from 11 s (72 k-points) to 33 s (128 k-points) on 4 vCPUs (AMD EPYC), summing to 7.7 min.", "r²SCAN single point, 90 runs: from 9 s (24 atoms, 36 k-points) to 88 s (96 atoms, 16 k-points) on 16 vCPUs (AMD EPYC), summing to 38 min.", "r²SCAN DFPT permittivity and Born charges with their ground state (12 atoms, 72 k-points, further k-points of its own for the field's response): 17 s on 16 vCPUs (AMD EPYC).", "phonopy, phonon spectrum and thermal properties from given force constants (12 atoms): 5 s on 4 vCPUs (AMD EPYC).", "phonopy, phonon density of states from given force constants (12 atoms): 3 s on 4 vCPUs (AMD EPYC).", "phonopy, phonon dispersion from given force constants (12 atoms): 2 s on 4 vCPUs (AMD EPYC).", "Together these used 11 vCPU-hours."]}}